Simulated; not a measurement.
{"formula": "Ti2MnRh3", "space_group": "P4/mmm", "property": "magnetic moments under pressure", "method": {"name": "r²SCAN, from cells of slightly less and more volume with the shape and atoms relaxed, at 0 K", "program": "dft", "known_error": "In our tests of r²SCAN on three strongly magnetic metals, the net moment's fall with pressure was within 12% of the measured one in two of them, but three times too small in YFe₂, and in 29 crystals whose d ln m/d ln V was 1 or more, another meta-GGA found no magnetic order in half, and typically differed by a factor of two in the rest."}, "notes": ["The remaining notes are on the crystal's structure and ground state.", "r²SCAN can give a metal moments that are too large, or that the real one lacks, and can choose the wrong order."], "caution": "The crystal's structure or ground state is in some doubt; see the notes after the results.", "structure": {"cell": {"a": 3.113, "c": 9.022}, "sites": [["Ti", "2g", 0, 0, 0.3283], ["Mn", "1a", 0, 0, 0], ["Rh", "1d", 0.5, 0.5, 0.5], ["Rh", "2h", 0.5, 0.5, 0.1728]], "relaxed_in": "r²SCAN", "starting_structure": "a calculated one from the Alexandria database"}, "values": {"log_moment_slope_with_log_volume": 0.26, "hydrostatic_bulk_modulus_GPa": 189}, "ground_state": {"method": "r²SCAN", "program": "dft", "energy_above_hull_meV_per_atom": 14, "magnetic_order": "ferromagnetic", "kind_of_order_is_decided_in_this_method": false}, "notes_on_the_results": {"notes": ["With 2% less and more volume (steps of 0.02 in ln V), and the shape and atoms relaxed, in the same magnetic order, the pressure changes by +3.97 and −3.60 GPa, which is a bulk modulus of 189 GPa. Each 1% of volume changes a by 0.32% and c by 0.35%.", "The integral of the spin density's size, which is 0.91 μB per atom, changes by −0.56% when squeezed and by +0.49% when stretched, so d ln m/d ln V is 0.26. The net moment changes by −0.009 and +0.010 μB per formula unit.", "The remaining notes are on the crystal's structure and ground state.", "The magnetic order is undecided, since the lowest states are too close to rank with confidence."]}, "run_times": {"this_property": ["r²SCAN relaxation in a fixed cell, 7 runs (6 atoms, 968 k-points, spin-polarised): from 11 s (1 step) to 57 s (4 steps) on 16 vCPUs (Intel Xeon), summing to 2.6 min."]}}